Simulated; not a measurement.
{"formula": "BaBiO(BO3)", "space_group": "Pnma", "property": "refractive index and optical absorption", "method": {"name": "r²SCAN by independent particles, moved to HSE06's gap, without excitons, local fields, phonons or spin–orbit coupling", "program": "dft", "known_error": "In our tests on 54 crystals with direct gaps over 1.2 eV, it missed the refractive index measured below the gap by 3% on average, while Abbe numbers were about a quarter too high, and absorption near the edge was often only half the measured."}, "notes": ["Local fields, which are strong in a molecule or a molecular ion, would lower the index most along its bonds, and can halve the birefringence. If p, d or f levels of Bi form a band edge, spin–orbit coupling mixes them, which can brighten a weak or forbidden transition, though not one that parity forbids, and can shrink the spread between polarisations.", "The onsets share the error of HSE06's gap. In our tests on 56 compounds of Tl, Pb or Bi, HSE06 without spin–orbit coupling missed the measured gap by 0.5 eV on average, and was usually too wide.", "Coordinates of k are in the reciprocal axes of the conventional cell.", "The remaining notes are on the crystal's structure and ground state.", "With spin–orbit coupling a gap in r²SCAN is usually too narrow, so it needn't be nearer the real one than the gap without."], "caution": "Some of these results are doubtful; see the notes after them.", "structure": {"cell": {"a": 8.648, "b": 5.15, "c": 9.715}, "sites": [["Ba", "4c", 0.0069, 0.25, 0.184], ["Bi", "4c", 0.1936, 0.25, 0.562], ["B", "4c", 0.2987, 0.25, 0.9429], ["O", "4c", 0.311, 0.25, 0.0853], ["O", "4c", 0.4241, 0.25, 0.5839], ["O", "8d", 0.2066, 0.5141, 0.3771]], "relaxed_in": "r²SCAN", "starting_structure": "a calculated one from the Materials Project"}, "values": {"refractive_index_at_long_wavelengths": 1.95, "electronic_permittivity": 3.8, "refractive_index_at_589_nm": 1.99, "refractive_index_at_589_nm_by_polarisation": {"along a": 1.96, "along b": 2.06, "along c": 1.95}, "birefringence_at_long_wavelengths": 0.1, "birefringence_at_589_nm": 0.113, "abbe_number": 32, "onset_of_direct_absorption_at_1_per_μm_eV": 5.23, "onset_above_band_gap_eV": 0.23, "onset_of_direct_absorption_at_10_per_μm_eV": 5.46, "direct_absorption_at_589_nm_per_μm": 0, "efficiency_of_an_ideal_solar_cell_0.5_μm_thick_by_direct_absorption_percent": 0.0}, "ground_state": {"method": "r²SCAN", "program": "dft", "energy_above_hull_meV_per_atom": 0, "magnetic_order": "none"}, "notes_on_the_results": {"notes": ["Every transition is moved up by 0.94 eV, which makes the least direct gap 5.13 eV, as in HSE06. The band gap in HSE06 is 5.00 eV, and without phonons nothing is absorbed between the two.", "The transition across r²SCAN's least direct gap, at a point near k = (0.25, 0, 0), is weak: its Kane energy 2|p|²/m is 0.22 eV, as a mean over polarisations (0.67 along a, 0.00 along b and 0.00 along c). The first transition at that point whose mean Kane energy is 1 eV or more lies 0.71 eV higher.", "Some polarisation reaches 1 per μm at 5.15 eV, and at 5.40 eV all of them do, a spread of 0.25 eV. By axis, it is first reached at 5.15 eV along a, 5.40 eV along b and 5.26 eV along c.", "Up to 12 eV, the mean ε₂, smoothed, has peaks of 4.1 at 6.1 eV, 5.3 at 7.2 eV and 3.9 at 9.7 eV.", "Spin–orbit coupling, which is left out, narrows the least direct gap by 0.27 eV, and may move the onsets by as much.", "The remaining notes are on the crystal's structure and ground state.", "Without spin–orbit coupling, a wide gap in r²SCAN of an oxide of Bi is typically within about 10% of the measured edge of absorption."]}, "run_times": {"this_property": ["HSE06 single point with band energies (28 atoms, 18 k-points, bands at 4 k-points): 34 s on 16 vCPUs (AMD EPYC).", "r²SCAN single point with independent-particle optics, 2 runs (28 atoms, 54 k-points): 29 s (1 k-point for the optics, 71 empty bands) and 17 min (110 empty bands) on 4 vCPUs (AMD EPYC).", "Together these used 81 vCPU-minutes."]}}